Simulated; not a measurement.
{"formula": "CrPt6Ga", "space_group": "P4/mmm", "property": "optical response and colour of a metal", "method": {"name": "r²SCAN", "program": "dft", "known_error": "In our tests on 21 metals, its reflectance near 633 nm missed the measured one by 4 percentage points in the median, but by 19 to 28 in copper, TiN and AuAl₂, and in an earlier test by 38 in VN."}, "notes": ["The spectrum is that of independent particles, without local fields or spin–orbit coupling. The free electrons' damping isn't calculated, but taken as 0.1 eV. The transitions between bands are smeared by 0.1 eV, and their lifetimes, which would smooth peaks and dips, are left out.", "A reflectance is a flat surface's at normal incidence, and the colour is that of its mirror reflection in daylight. They and ε are means over polarisations. The film is free-standing and has that mean ε, and the sunlight is AM1.5G. The sphere is far smaller than the wavelength, and a value for a range is a mean over photon energy. The dip is the lowest clear local minimum from 390 to 750 nm, and its place is only rough.", "These are the figures of the magnetic order that is given, and can change much with that order. The plasma energy and colour can be far off if the moments are false.", "The lowest plasmon is taken as the first energy at which ε₁ rises through zero with an ε₂ under 2, or under 5 if that zero is sharp. The strongest peak of energy loss can lie far higher. Over 8 eV ε₁ often grazes zero, so the plasmon can be many eV wide, and another zero could have counted. Its energy hasn't been tested against measurement.", "The remaining notes are on the crystal's structure and ground state.", "r²SCAN puts the magnetic metals Cr, Fe and Co too low in energy beside many of their compounds, so one that has been made can seem unstable, most of all where that element is among its competing phases.", "r²SCAN can give a metal moments that are too large, or that the real one lacks, and can choose the wrong order."], "values": {"unscreened_plasma_energy_of_free_electrons_eV": 4.74, "least_unscreened_plasma_energy_over_polarisations_eV": 4.51, "polarisation_of_plasmon_and_onset": "none, as they are those of the mean ε", "lowest_plasmon_eV": 21.9, "interband_onset_eV": null, "reflectance_percent": {"450 nm": 62, "550 nm": 59, "633 nm": 61, "650 nm": 61}, "permittivity_at_633_nm": {"ε1": -2.2, "ε2": 29}, "dip_in_reflectance": {"wavelength_nm": 500, "reflectance_percent": 57}, "interband_ε2": {"0.5 eV": 64, "0.75 eV": 44, "1 eV": 37, "1.25 eV": 37, "1.5 eV": 30, "2 eV": 28, "3 eV": 17, "5 eV": 6.8}, "plasmonic_quality_−ε1/ε2_at_633_nm": 0.08, "colour_CIELAB": {"L*": 81, "a*": 3, "b*": -2, "C*": 3}, "sunlight_absorbed_by_an_opaque_piece_percent": 36, "daylight_through_a_10_nm_film_percent": 16, "width_of_hyperbolic_range_eV": 0.0, "absorption_of_a_small_sphere_in_water_um2_per_um3": {"400 to 700 nm": 11, "700 to 1350 nm": 4.3}, "mean_interband_ε2_from_800_to_2500_nm": 40}, "structure": {"cell": {"a": 3.909, "c": 7.792}, "sites": [["Cr", "1a", 0, 0, 0], ["Pt", "1c", 0.5, 0.5, 0], ["Pt", "1d", 0.5, 0.5, 0.5], ["Pt", "4i", 0, 0.5, 0.2492], ["Ga", "1b", 0, 0, 0.5]], "relaxed_in": "r²SCAN", "starting_structure": "a calculated one from the Alexandria database"}, "ground_state": {"method": "r²SCAN", "program": "dft", "energy_above_hull_meV_per_atom": 20, "magnetic_order": "ferromagnetic"}, "notes_on_the_results": {"notes": ["The free electrons' plasma energy is 4.74 eV (4.9 across c and 4.5 along c). The mean ε₁ first rises through zero at 1.67 eV, but with an ε₂ of 30 that is too damped to count as a plasmon. The lowest zero that is sharp, or has little loss, is the plasmon at 21.90 eV.", "The mean ε₂ of the transitions between bands is already over 1 at 0.3 eV, the lowest energy that is looked at, so no onset is given. A clear window, in which it stays under 1 just above the plasmon, is looked for only where the plasmon lies under 5 eV.", "At 633 nm, depending on the polarisation, it reflects 60% across c and 62% along c, a contrast of 2 points.", "The absorption of a small sphere of it in water has no strong, clear peak between 0.5 and 5 eV, but rises to 79 μm² per μm³ by 5 eV. The sphere's plasmon needs ε₁ near −3.5 and a small ε₂.", "From 1.60 eV to 1.86 eV, ε₁ is negative for one polarisation and positive for another, and that is the widest of several such stretches. But to count as hyperbolic it has to be larger in size than ε₂ in both, and no such range is 0.05 eV wide. Within that stretch it comes nearest at 1.76 eV, where ε is 1.1 + 30i across c and −1.3 + 32i along c."]}, "run_times": {"this_property": ["r²SCAN single point with independent-particle optics (8 atoms, 784 k-points, 196-point k-mesh for the optics, 144 bands, k·p interpolation between the k-points, spin-polarised): 2.9 min on 4 vCPUs (AMD EPYC)."]}}